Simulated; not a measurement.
{"formula": "Y5Zn2Se2", "space_group": "Cmce", "property": "relaxed structure and formation energy", "method": {"name": "r²SCAN", "program": "dft", "known_error": "On compounds other than oxides and halides in our tests, it missed measured formation enthalpies by 0.06 eV per atom and volumes by 1.6% on average. Its competing phases and elements may have used any of our builds. Put on one zero, their energies agreed within 0.13 meV per atom in nine of ten, but about one magnetic run in fifty ended in another state."}, "notes": ["A learned potential took the relaxation's first steps, and DFT finished it. No distortion of lower symmetry was looked for, except any that an order of spins or orbitals brings, so the crystal may be unstable against one.", "The hull is built from a list of measured and predicted phases of these elements, in the same method. Most of those were relaxed by a learned potential and then loosely by DFT, which in a few left the potential's cell as it was.", "In our tests the cohesive energies of 22 transition metals missed by 0.4 eV per atom on average, and a compound carries its elements' errors in proportion.", "The states at the Fermi level are averaged over about 0.1 eV.", "A label such as Y1 counts that element's sites, in the structure's order.", "The formation energy is relative to hcp Y (ferromagnetic in r²SCAN, unlike the real metal; the moments lower that metal by about 40 meV per Y atom), hcp Zn and trigonal Se.", "Our list of phases has no other structure of this formula, so none was compared."], "caution": "Some of these results are doubtful; see the notes after them.", "values": {"formation_energy_eV_per_atom": -1.019, "energy_above_hull_meV_per_atom": 78, "cohesive_energy_eV_per_atom": 4.2, "band_gap_eV": 0.0, "states_at_fermi_level_per_eV_per_atom": 0.69, "unenhanced_sommerfeld_coefficient_mJ_per_K2_per_mol_of_atoms": 1.62, "density_g_per_cm3": 5.56, "volume_Å3_per_atom": 24.31, "magnetic_order": "ferromagnetic", "kind_of_order_is_decided_in_this_method": false, "net_moment_μB_per_formula_unit": 0.77, "dimensions_of_bonding": 3, "is_polar": false, "nearest_neighbours_Å": {"Zn–Zn": 2.68, "Y–Se": 2.98, "Y–Zn": 2.98}, "neighbours": {"Y1": "2 Se at 2.98 Å, 4 Zn (2 at 3.04 and 2 at 3.05 Å) and 8 Y (4 at 3.48 and 4 at 3.52 Å)", "Y2": "3 Zn (1 at 2.98 and 2 at 3.05 Å), 3 Se (1 at 3.00, 1 at 3.03 and 1 at 3.05 Å) and 4 Y at 3.48 to 3.65 Å", "Zn": "1 Zn at 2.68 Å and 8 Y (2 at 2.98, 1 at 3.04 and 5 at 3.05 Å)", "Se": "7 Y at 2.98 to 3.05 Å"}, "lowest_mixture_of_other_formulas": [{"formula": "Y2Zn", "space_group": "Pnma", "share_of_atoms": 0.333, "formation_energy_eV_per_atom": -0.273, "structure_is_from": "OQMD"}, {"formula": "Y6ZnSe5", "space_group": "C2/m", "share_of_atoms": 0.333, "formation_energy_eV_per_atom": -1.788, "structure_is_from": "Alexandria"}, {"formula": "Y2ZnSe", "space_group": "Cmcm", "share_of_atoms": 0.333, "formation_energy_eV_per_atom": -1.229, "structure_is_from": "Alexandria"}], "energy_above_that_mixture_meV_per_atom": 78}, "structure": {"cell": {"a": 14.847, "b": 7.715, "c": 7.64}, "sites": [["Y", "4a", 0, 0, 0], ["Y", "16g", 0.1357, 0.169, 0.3379], ["Zn", "8f", 0, 0.1249, 0.6215], ["Se", "8d", 0.2004, 0, 0]], "relaxed_in": "r²SCAN", "before_relaxation": {"source": "a calculated one from the Alexandria database", "space_group": "Cmce", "cell": {"a": 15.042, "b": 7.716, "c": 7.572}, "sites": [["Y", "4a", 0, 0, 0], ["Y", "16g", 0.1389, 0.17, 0.3392], ["Zn", "8f", 0, 0.1263, 0.6205], ["Se", "8d", 0.1986, 0, 0]]}}, "notes_on_the_results": {"notes": ["Through its 2 Se, Y1 shares corners with 12 Y (Y–Se–Y 71 to 144°). Through its 3 Se, Y2 shares edges with 2 Y, and corners with 14 Y (Y–Se–Y 71 to 144°). That count leaves out Zn.", "The magnetic order is undecided, since the lowest states are too close to rank with confidence. DFT often gives a metal weak moments that the real one lacks, so this one's may not be real."]}, "run_times": {"relaxation_and_ground_state": ["The learned potential PET-MAD, first guess at the structure, which DFT may not use (18 atoms): 12 s on 4 vCPUs (AMD EPYC).", "r²SCAN single point, 2 runs (18 atoms): 36 s (90 k-points, light settings) and 61 s (3×3×3 k-mesh, spin-polarised) on 4 vCPUs (Intel Xeon).", "r²SCAN single point, 12 runs: from 16 s (18 atoms, 200 k-points) to 1.8 min (18 atoms, 90 k-points, spin-polarised, light settings) on 16 vCPUs (Intel Xeon), summing to 8.5 min.", "r²SCAN relaxation, 2 runs (18 atoms, 90 k-points): 40 s (5 steps) and 42 s (spin-polarised, 4 steps) on 16 vCPUs (Intel Xeon).", "r²SCAN single point with band energies (18 atoms, 200 k-points, bands at 114 k-points, spin-polarised): 2.1 min on 16 vCPUs (Intel Xeon).", "Together these used 3.3 vCPU-hours."]}}